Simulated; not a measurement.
{"formula": "HfCuAs2", "space_group": "P4/nmm", "property": "relaxed structure and formation energy", "method": {"name": "r²SCAN", "program": "dft", "known_error": "On compounds other than oxides and halides in our tests, it missed measured formation enthalpies by 0.06 eV per atom and volumes by 1.6% on average. Its competing phases and elements may have used any of our builds. Put on one zero, their energies agreed within 0.13 meV per atom in nine of ten, but about one magnetic run in fifty ended in another state."}, "notes": ["A learned potential took the relaxation's first steps, and DFT finished it. No distortion of lower symmetry was looked for, except any that an order of spins or orbitals brings, so the crystal may be unstable against one.", "The values with spin–orbit coupling rest on a further run, with no atom moved. All the others leave it out.", "The hull is built from a list of measured and predicted phases of these elements, in the same method. Most of those were relaxed by a learned potential and then loosely by DFT, which in a few left the potential's cell as it was.", "In our tests the cohesive energies of 22 transition metals missed by 0.4 eV per atom on average, and a compound carries its elements' errors in proportion.", "The states at the Fermi level are averaged over about 0.1 eV.", "A label such as As1 counts that element's sites, in the structure's order.", "The formation energy is relative to hcp Hf, fcc Cu and black As (not its usual form).", "Our list of phases has no other structure of this formula, so none was compared."], "structure": {"origin_choice": 2, "cell": {"a": 3.765, "c": 9.415}, "sites": [["Hf", "2c", 0.25, 0.25, 0.2811], ["Cu", "2a", 0.75, 0.25, 0], ["As", "2b", 0.75, 0.25, 0.5], ["As", "2c", 0.25, 0.25, 0.8222]], "relaxed_in": "r²SCAN", "before_relaxation": {"source": "a calculated one from the Alexandria database", "space_group": "P4/nmm", "origin_choice": 2, "cell": {"a": 3.799, "c": 9.392}, "sites": [["Hf", "2c", 0.25, 0.25, 0.2777], ["Cu", "2a", 0.75, 0.25, 0], ["As", "2b", 0.75, 0.25, 0.5], ["As", "2c", 0.25, 0.25, 0.8191]]}}, "values": {"formation_energy_eV_per_atom": -0.552, "energy_above_hull_meV_per_atom": 79, "cohesive_energy_eV_per_atom": 4.55, "band_gap_eV": 0.0, "states_at_fermi_level_per_eV_per_atom": 0.36, "unenhanced_sommerfeld_coefficient_mJ_per_K2_per_mol_of_atoms": 0.85, "density_g_per_cm3": 9.75, "volume_Å3_per_atom": 16.69, "magnetic_order": "none", "formation_energy_with_spin_orbit_eV_per_atom": -0.549, "band_gap_with_spin_orbit_eV": 0.0, "states_at_fermi_level_with_spin_orbit_per_eV_per_atom": 0.36, "dimensions_of_bonding": 3, "is_polar": false, "nearest_neighbours_Å": {"Cu–As": 2.52, "As–As": 2.66, "Hf–As": 2.79}, "neighbours": {"Hf": "8 As (4 at 2.79 and 4 at 2.83 Å), 4 Cu at 3.25 Å and 4 Hf at 3.77 Å", "Cu": "4 As at 2.52 Å, 4 Cu at 2.66 Å and 4 Hf at 3.25 Å [CuAs₄ tetrahedron, angles 97 to 116°]", "As1": "4 As at 2.66 Å and 4 Hf at 2.79 Å", "As2": "4 Cu at 2.52 Å and 4 Hf at 2.83 Å"}, "lowest_mixture_of_other_formulas": [{"formula": "HfAs2", "space_group": "Pnma", "share_of_atoms": 0.75, "formation_energy_eV_per_atom": -0.842, "structure_is_from": "the Materials Project"}, {"formula": "Cu", "share_of_atoms": 0.25}], "energy_above_that_mixture_meV_per_atom": 79}, "notes_on_the_results": {"notes": ["Through its 8 As, Hf shares faces with 4 Hf, edges with 4 Hf and 4 Cu, and corners with 4 Hf and 8 Cu. Through its 4 As, Cu shares edges with 4 Hf and 4 Cu, and corners with 8 Hf and 4 Cu (Cu–As–Cu 97°).", "No lower state came from starting with parallel or opposed spins."]}, "run_times": {"relaxation_and_ground_state": ["The learned potential PET-MAD, first guess at the structure, which DFT may not use (8 atoms): 11 s on 4 vCPUs (AMD EPYC).", "r²SCAN single point, 9 runs: from 9 s (8 atoms, 72 k-points, spin-polarised) to 1.8 min (16 atoms, 128 k-points, spin-polarised, light settings) on 4 vCPUs, summing to 4.3 min.", "r²SCAN single point, 2 runs (16 atoms, 128 k-points, spin-polarised, light settings): 13 to 15 s each on 16 vCPUs (AMD EPYC).", "r²SCAN relaxation (8 atoms, 294 k-points, 5 steps): 48 s on 4 vCPUs (Intel Xeon).", "r²SCAN relaxation (8 atoms, 726 k-points, 4 steps): 8 s on 16 vCPUs (AMD EPYC).", "r²SCAN single point with band energies (8 atoms, 384 k-points, bands at 164 k-points): 25 s on 4 vCPUs (Intel Xeon).", "r²SCAN single point with density of states (8 atoms, 128 k-points, 1,024-point k-mesh for the density of states): 16 s on 4 vCPUs (Intel Xeon).", "r²SCAN+SOC single point with density of states (8 atoms, 128 k-points, 1,024-point k-mesh for the density of states): 21 s on 16 vCPUs (AMD EPYC).", "Together these used 39 vCPU-minutes."]}}